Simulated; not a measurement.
{"formula": "WP4O12", "space_group": "C2/m", "property": "Bader charges", "method": {"name": "r²SCAN+U (U = 3 eV on W), with Bader's analysis of the density", "program": "our DFT code", "known_error": "In our tests on over 100 crystals, our DFT code's and VASP's mean charges of an element differed by 0.01 e in the median, and by about 0.3 e at most, in perchlorates, where our DFT code's match a calculation with all the electrons."}, "notes": ["Sites are numbered by element in the order of the structure's list, and are given only where an element's atoms differ by 0.05 e or more.", "A Bader charge is not an oxidation state: in a salt it's usually smaller, and in an alloy it also counts how the atoms share the space.", "Our own script averages the atoms' charges, and gives any maximum of the density on a bond between two like atoms of a non-metal or metalloid to those atoms.", "The values leave out spin–orbit coupling.", "The remaining notes are on the crystal's structure and ground state.", "The gap in r²SCAN+U may be too narrow, but a U on Mo or W can also open a gap in a crystal that is really a metal.", "The magnetic orders were compared without spin–orbit coupling, which is strong on W, and can change which is lowest.", "r²SCAN+U can choose the wrong magnetic order, or give one to a crystal that really has none."], "caution": "The crystal's structure or ground state is in some doubt; see the notes after the results.", "structure": {"cell": {"a": 17.366, "b": 12.775, "c": 5.313, "beta": 104.69}, "sites": [["W", "4e", 0.25, 0.25, 0], ["P", "8j", 0.0801, 0.2268, 0.165], ["P", "8j", 0.1921, 0.3819, 0.4607], ["O", "4g", 0, 0.2805, 0], ["O", "4i", 0.3305, 0, 0.6098], ["O", "8j", 0.0714, 0.1331, 0.3071], ["O", "8j", 0.1096, 0.3279, 0.3587], ["O", "8j", 0.136, 0.2273, -0.018], ["O", "8j", 0.2189, 0.3742, 0.7535], ["O", "8j", 0.2514, 0.3455, 0.3189]], "relaxed_in": "r²SCAN+U (U = 3 eV on W)", "starting_structure": "a calculated one from the Materials Project"}, "values": {"mean_charges_e": {"W": 2.66, "P": 3.87, "O": -1.51}, "charges_of_unlike_sites_e": {"P1": 3.83, "P2": 3.91, "O1": -1.59, "O2": -1.6, "O3": -1.46, "O4": -1.59, "O5": -1.45, "O6": -1.48, "O7": -1.5}, "mean_basin_volumes_Å3": {"W": 11.4, "P": 3.0, "O": 16.9}}, "ground_state": {"method": "r²SCAN+U", "program": "our DFT code", "energy_above_hull_meV_per_atom": 46, "magnetic_order": "antiferromagnetic"}, "notes_on_the_results": {"notes": ["The basins leave out 21% of the cell, where the density is under 0.001 electrons per bohr³.", "The remaining notes are on the crystal's structure and ground state.", "The crystal's relaxation moved far from the starting structure.", "Another structure of this formula, one from the Materials Project in space group C2/c, lies 36 meV per atom below the crystal."]}, "run_times": {"this_property": ["Our DFT code, r²SCAN+U single point with Bader charges (68 atoms, 45 k-points, spin-polarised): 2.5 min on 16 vCPUs (AMD EPYC)."]}}